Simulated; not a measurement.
{"formula": "Sr4GeI4", "space_group": "C2/m", "property": "spin–orbit splittings at the band edges", "method": {"name": "r²SCAN with spin–orbit coupling", "program": "dft", "known_error": "In our tests on 11 semiconductors with no atom heavier than tellurium, r²SCAN's split-off energies were typically 5% under the measured ones (in Carrier and Wei, arXiv:cond-mat/0403409), while its gaps are usually too narrow, and its spin splittings have had only one test against measurement (Sakano et al., arXiv:1205.3005)."}, "notes": ["The bands, and so the gap, were made self-consistent with spin–orbit coupling, with no atom moved.", "The crystal has an inversion, which with time reversal keeps every level twofold, so no band's spins are split.", "Coordinates of k are in the reciprocal axes of the conventional cell."], "caution": "The crystal's structure or ground state is in some doubt; see the notes after the results.", "structure": {"cell": {"a": 15.651, "b": 4.681, "c": 11.345, "beta": 119.62}, "sites": [["Sr", "4i", 0.1813, 0, 0.277], ["Sr", "4i", 0.417, 0, 0.0911], ["Ge", "2a", 0, 0, 0], ["I", "4i", 0.1928, 0, 0.7943], ["I", "4i", 0.3918, 0, 0.5812]], "relaxed_in": "r²SCAN+rVV10", "starting_structure": "a calculated one from the Alexandria database"}, "values": {"r²SCAN_gap_without_the_coupling_eV": 0.67, "r²SCAN_gap_with_the_coupling_eV": 0.67, "valence_top_at": "Γ", "conduction_bottom_at": "zone-boundary point k = (1, 0, 0)", "valence_spin_splitting_meV": 0, "valence_spin_splitting_coefficient_α_eV_Å": 0, "conduction_spin_splitting_meV": 0, "conduction_spin_splitting_coefficient_α_eV_Å": 0}, "ground_state": {"method": "r²SCAN+rVV10", "program": "dft", "energy_above_hull_meV_per_atom": 0, "magnetic_order": "none"}, "notes_on_the_results": {"notes": ["Without the coupling, neither edge is a threefold level that lies clear of the other bands, so no split-off energy is given.", "The remaining notes are on the crystal's structure and ground state.", "At its size, the gap in r²SCAN+rVV10 is typically 20 to 40% too narrow, by our tests, and can be under half the real one."]}, "run_times": {"this_property": ["r²SCAN single point, 2 runs (9 atoms): 17 s (30 k-points) and 34 s (108 k-points) on 4 vCPUs (Intel Xeon).", "r²SCAN single point with band energies (9 atoms, 81 k-points, bands at 115 k-points): 21 s on 16 vCPUs (Intel Xeon).", "r²SCAN single point with band energies (9 atoms, 81 k-points, bands at 21 k-points): 36 s on 4 vCPUs (Intel Xeon).", "r²SCAN+SOC single point with band energies (9 atoms, 48 k-points, with a search for the band edges over many further k-points): 40 s on 16 vCPUs (Intel Xeon).", "Together these used 22 vCPU-minutes."]}}